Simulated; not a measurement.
{"formula": "Cs2PdSe8", "space_group": "I4_1/acd", "property": "relaxed structure and ground state", "method": {"name": "AM05", "program": "VASP 6.6.1", "in_general": "The crystal is relaxed with density functional theory in VASP, a plane-wave PAW code, using AM05, a GGA functional, with spin. DFT starts from a learned potential's guess (PET-MAD or PET-OMat) where that lies near the starting structure, and from the starting structure too where the guess goes far. A few collinear magnetic orders are tried wherever a moment survives, and the relaxation keeps the starting symmetry unless such an order lowers it. All this is at 0 K, for perfectly ordered crystals, without zero-point energy, spin–orbit coupling, a Hubbard U or long-range dispersion forces. VASP gives the energies, forces and stresses, and our own optimiser moves the atoms and the cell, with the stress corrected for the finite cutoff."}, "values": {"volume_Å3_per_atom": 34.95, "density_g_per_cm3": 4.34, "formation_energy_eV_per_atom": -0.508, "band_gap_eV": 1.29, "least_direct_gap_eV": 1.29, "magnetic_order": "none"}, "structure": {"origin_choice": 2, "cell": {"a": 15.16, "c": 13.382}, "sites": [["Cs", "16f", 0.1143, 0.3643, 0.125], ["Pd", "8a", 0, 0.25, 0.375], ["Se", "32g", 0.0342, 0.0935, 0.8817], ["Se", "32g", 0.0887, 0.0061, 0.339]], "relaxed_in": "AM05", "starting_structure": "a calculated one from the Materials Project", "before_relaxation": {"space_group": "I4_1/acd", "origin_choice": 2, "cell": {"a": 15.221, "c": 13.165}, "sites": [["Cs", "16f", 0.1156, 0.3656, 0.125], ["Pd", "8a", 0, 0.25, 0.375], ["Se", "32g", 0.0289, 0.0917, 0.8841], ["Se", "32g", 0.0928, 0.0047, 0.3404]]}}, "notes_on_the_results": {"notes": ["Relaxed Cs₂PdSe₈: space group I4_1/acd, 44 atoms in the primitive cell, 34.95 Å³ per atom, 4.34 g/cm³", "Neighbours: Cs has 10 Se at 3.68 to 4.32 Å and 2 Pd at 4.15 Å [2 more Se at 4.64 Å]. Pd has 4 Se at 2.43 Å [PdSe₄ square]. Se1 has 1 Se at 2.36 Å, 1 Pd at 2.43 Å (Se–Se–Pd 112°) and 3 Cs (1 at 3.68, 1 at 3.70 and 1 at 4.01 Å). Se2 has 2 Se at 2.36 and 2.39 Å (107° apart) and 2 Cs at 3.78 and 4.32 Å.", "Formation energy: −0.508 eV per atom, from bcc Cs (space group Im-3m), fcc Pd (space group Fm-3m) and trigonal Se (space group P3_121).", "Magnetism: no moments survive from a start with parallel spins.", "Band gap (AM05): 1.29 eV, direct, at the zone-boundary point k = (1, 0, 0). Here k is in the reciprocal axes of the conventional cell."]}, "run_times": {"this_calculation": ["The learned potential PET-MAD, first guess at the structure, which DFT may not use (44 atoms): 11 s on 4 vCPUs (Intel Xeon).", "VASP, AM05 single point (44 atoms, 4 k-points, spin-polarised, light settings): 6.4 min on 32 vCPUs (AMD EPYC).", "The learned potential PET-OMat, finite-difference Hessian to precondition DFT's relaxation, 3 runs (44 atoms): 11 s each on 4 vCPUs (AMD EPYC), summing to 33 s.", "VASP, AM05 relaxation, 3 runs (44 atoms): from 11 min (4 k-points, 3 steps) to 23 min (3×3×3 k-mesh, 3 steps) on 32 vCPUs (AMD EPYC), summing to 48 min.", "VASP, AM05 single point with band energies (44 atoms, 2×2×2 k-mesh, bands at 14 k-points): 13 min on 32 vCPUs (AMD EPYC).", "Together these used 36 vCPU-hours."]}}